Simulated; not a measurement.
{"formula": "La3ONSe2", "space_group": "C2/m", "property": "elastic stiffness", "method": {"name": "r²SCAN, from the stresses under strains of about 1% with the atoms relaxed, at 0 K", "program": "dft", "known_error": "In our tests of r²SCAN on semiconductors and insulators without moments, the bulk modulus was typically 6% from the measured one (167 crystals), and the shear modulus 4%, mostly too high (57)."}, "notes": ["The constants are the independent ones, in Voigt's notation, with x along a and y in the plane of a and b.", "The first three moduli are a polycrystal's, as Hill's means of Reuss's and Voigt's bounds, and they give the sound speeds and the Debye temperature. The hydrostatic bulk modulus is a single crystal's, in the limit of zero pressure. The minimum conductivity is Cahill's estimate of what vibrations alone would carry in the same solid fully disordered, at high temperature, and isn't the crystal's.", "An elastically stable crystal can still have unstable vibrations.", "The remaining notes are on the crystal's structure and ground state.", "The gap in r²SCAN is typically 20 to 30% too narrow, by our tests."], "caution": "Some of these results are doubtful; see the notes after them.", "values": {"bulk_modulus_GPa": 50.1, "shear_modulus_GPa": 26.9, "young_modulus_GPa": 68.4, "poisson_ratio": 0.27, "elastically_stable": true, "elastic_constants_GPa": {"C11": 120, "C12": 38.4, "C13": 34.2, "C22": 127, "C23": 50.6, "C33": 98.4, "C44": 43.6, "C55": 15.5, "C66": 37.7, "C15": 15.8, "C25": 15.6, "C35": 27.6, "C46": 11.2}, "density_g_per_cm3": 5.91, "hydrostatic_bulk_modulus_GPa": 34.4, "bulk_modulus_bounds_GPa": [34.4, 65.8], "shear_modulus_bounds_GPa": [19.6, 34.2], "universal_anisotropy_index": 4.6, "bulk_over_shear_modulus": 1.86, "young_moduli_along_x_y_z_GPa": [99.4, 96.9, 44.5], "linear_compressibilities_along_x_y_z_per_TPa": [7.77, 3.81, 17.6], "longitudinal_sound_speed_km_per_s": 3.81, "transverse_sound_speed_km_per_s": 2.13, "mean_sound_speed_km_per_s": 2.38, "debye_temperature_K": 244, "minimum_lattice_thermal_conductivity_W_per_m_K": 0.54}, "structure": {"cell": {"a": 16.218, "b": 4.165, "c": 10.097, "beta": 94.52}, "sites": [["La", "4i", 0.0327, 0, 0.2713], ["La", "4i", 0.2044, 0, 0.6738], ["La", "4i", 0.388, 0, 0.047], ["O", "4i", 0.4721, 0, 0.8539], ["N", "4i", 0.1047, 0, 0.8165], ["Se", "4i", 0.206, 0, 0.1553], ["Se", "4i", 0.3784, 0, 0.5126]], "relaxed_in": "r²SCAN", "starting_structure": "a calculated one, made by putting other elements into a structure from the Materials Project or the Crystallography Open Database and relaxing it with the learned potential PET-OMat"}, "ground_state": {"method": "r²SCAN", "program": "dft", "energy_above_hull_meV_per_atom": 6, "magnetic_order": "none"}, "notes_on_the_results": {"notes": ["The crystal is so anisotropic that its polycrystal's moduli are only a rough guide."]}, "run_times": {"this_property": ["r²SCAN relaxation in a fixed cell for the elastic constants, 9 runs (14 atoms, 60 k-points): from 12 s (4 steps) to 33 s (5 steps) on 16 vCPUs (AMD EPYC), summing to 3.4 min."]}}